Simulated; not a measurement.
{"formula": "Pb2SnO4", "space_group": "P4_2/mbc", "property": "electronic permittivity and Born charges", "method": {"name": "HSE06 perturbation theory, with the ions held, on the structure from r²SCAN", "program": "dft", "known_error": "In our tests of HSE06 on 19 crystals without moments, the electronic permittivity was typically 2% from the measured one, and at worst 35% too low."}, "notes": ["Those differ slightly, which adds to the error of any difference between the runs, and can by itself fail a check.", "The indices and the reflectance, at normal incidence, hold well below the gap and above the vibrations, and the polarisability is by Clausius and Mossotti's relation. A single permittivity is a mean over directions, and the single index and the reflectance follow from the mean electronic permittivity. The principal indices are listed lowest first, and the birefringence is their spread.", "Tensors have x along a and y in the plane of a and b, and a Born tensor is that of the atom at its site's listed position, with a row for each direction of the field. An element's sites are numbered in the structure's order.", "The structure's stability wasn't tested in HSE06.", "The values leave out spin–orbit coupling.", "The remaining notes are on the crystal's structure and ground state.", "The gap in r²SCAN is typically 20 to 30% too narrow, by our tests.", "With spin–orbit coupling a gap in r²SCAN is usually too narrow, so it needn't be nearer the real one than the gap without."], "caution": "Some of these results are doubtful; see the notes after them.", "structure": {"cell": {"a": 8.807, "c": 6.347}, "sites": [["Pb", "8h", 0.1431, 0.1617, 0], ["Sn", "4d", 0, 0.5, 0.25], ["O", "8g", 0.335, 0.835, 0.25], ["O", "8h", 0.0962, 0.6231, 0]], "relaxed_in": "r²SCAN", "starting_structure": "a calculated one from the Materials Project"}, "values": {"electronic_permittivity": 4.61, "refractive_index": 2.15, "principal_refractive_indices": [2.142, 2.142, 2.16], "birefringence": 0.018, "reflectance_below_the_gap": 0.133, "electronic_polarisability_Å3_per_formula_unit": 16.1, "electronic_permittivity_tensor": [[4.59, 0, 0], [0, 4.59, 0], [0, 0, 4.66]], "born_charges_e": [{"site": "Pb", "mean": 2.85, "tensor": [[2.88, -0.5, 0], [-0.59, 2.94, 0], [0, 0, 2.74]]}, {"site": "Sn", "mean": 4.07, "tensor": [[3.85, -0.3, 0], [-0.3, 3.85, 0], [0, 0, 4.53]]}, {"site": "O1", "mean": -2.44, "tensor": [[-2.27, -0.22, 0.81], [-0.22, -2.27, -0.81], [0.96, -0.96, -2.78]]}, {"site": "O2", "mean": -2.45, "tensor": [[-3.33, -0.21, 0], [-0.42, -1.8, 0], [0, 0, -2.22]]}]}, "measured": ["Measured: refractive index 2.29 (lead-tin yellow type I, at 589 nm)."], "ground_state": {"method": "r²SCAN", "program": "dft", "energy_above_hull_meV_per_atom": 0, "magnetic_order": "none"}, "notes_on_the_results": {"notes": ["The field's k-mesh was a little too coarse. So HSE06's response is corrected by two thirds of the change that r²SCAN shows from that mesh to a converged one, since HSE06's electronic permittivity changed by about that share in our tests. Uncorrected, the mean electronic permittivity is 4.53.", "The remaining notes are on the crystal's structure and ground state.", "The ground state's band edges weren't searched for again with spin–orbit coupling, so its gap with that may be too wide."]}, "run_times": {"this_property": ["HSE06 single point (28 atoms, 8 k-points): 16 s on 16 vCPUs (AMD EPYC).", "HSE06 DFPT permittivity and Born charges with their ground state (28 atoms, 8 k-points): 12 min on 16 vCPUs (AMD EPYC).", "r²SCAN DFPT permittivity and Born charges with their ground state (28 atoms, 8 k-points): 1.7 min on 16 vCPUs (AMD EPYC).", "r²SCAN DFPT permittivity and Born charges with their ground state (28 atoms, 45 k-points, further k-points of its own for the field's response): 41 s on 16 vCPUs (AMD EPYC).", "Together these used 4.0 vCPU-hours."]}}